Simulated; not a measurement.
{"formula": "CdAsO2F", "space_group": "P2_1/m", "property": "electric field gradients and quadrupole couplings", "method": {"name": "r²SCAN", "program": "dft", "known_error": "In our tests on 74 crystals, 83 quadrupole couplings of various elements lay typically 10% from the measured ones, and within 25% four times in five, though small ones can be far off."}, "notes": ["The gradients are for atoms at rest. Vzz is the tensor's principal value of largest size. A coupling is the size of eQVzz/h, for the isotope's tabulated quadrupole moment Q (Stone, IAEA, INDC(NDS)-0833, 2021). A site's number counts its element's sites in the structure's order.", "The remaining notes are on the crystal's structure and ground state.", "The gap in r²SCAN is typically 20 to 30% too narrow, by our tests."], "values": {"sites": {"Cd": {"Vzz_1e21_V_per_m2": 8.59, "asymmetry": 0.35}, "As": {"Vzz_1e21_V_per_m2": -28.4, "asymmetry": 0.58, "Vzz_axis": "at 44° to its shortest bond (to O)", "isotope": "75As", "quadrupole_coupling_size_MHz": 214, "highest_NQR_line_MHz": 113}, "O1": {"Vzz_1e21_V_per_m2": -8.34, "asymmetry": 0.57, "isotope": "17O", "quadrupole_coupling_size_MHz": 5.16, "highest_NQR_line_MHz": 1.46}, "O2": {"Vzz_1e21_V_per_m2": 8.59, "asymmetry": 0.11, "isotope": "17O", "quadrupole_coupling_size_MHz": 5.32, "highest_NQR_line_MHz": 1.59}, "F": {"Vzz_1e21_V_per_m2": -4.13, "asymmetry": 0.68}}}, "structure": {"cell": {"a": 5.581, "b": 3.874, "c": 7.049, "beta": 105.86}, "sites": [["Cd", "2e", 0.2201, 0.25, 0.4485], ["As", "2e", 0.1703, 0.25, 0.9221], ["O", "2e", 0.9355, 0.25, 0.064], ["O", "2e", 0.9921, 0.25, 0.6726], ["F", "2e", 0.5695, 0.25, 0.3688]], "relaxed_in": "r²SCAN", "starting_structure": "a calculated one from the Alexandria database"}, "ground_state": {"method": "r²SCAN", "program": "dft", "energy_above_hull_meV_per_atom": 57, "magnetic_order": "none"}, "notes_on_the_results": {"notes": ["By Löwdin's projections, As's p orbital along the axis of Vzz holds 0.94 electrons, and the two across it 0.59 each on average. These counts move charge from anions to cations, so they compare only between sites with like neighbours, and to about 0.03 electron. In our tests such counts followed large changes of a gradient, but not always those of about 10%."]}, "run_times": {"this_property": ["r²SCAN single point with electric field gradients (10 atoms, 240 k-points): 19 s on 4 vCPUs (Intel Xeon).", "r²SCAN single point (10 atoms, 240 k-points): 31 s on 4 vCPUs (Intel Xeon).", "Together these used 3.3 vCPU-minutes."]}}